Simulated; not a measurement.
{"material": "amorphous Zr₀.₉Sc₀.₁O₁.₉₅ on 4H-SiC", "family": "amorphous insulators on GaN and silicon carbide", "design": {"channel": "4H-SiC", "host": "Zr", "guest": "Sc", "share": 0.1, "nitrogen": 0}, "what": "one periodic stack of amorphous Zr₀.₉Sc₀.₁O₁.₉₅ and 4H-SiC(0001), with two interfaces", "formula": "Sc4Zr31C120H24O80Si120", "method": "Quenched from the melt with the learned potential PET-MAD, and partly relaxed in r²SCAN with the channel's inner planes held. The barriers use this stack's line-up, HSE06 edges for the channel, and dielectric-dependent PBE0 edges for the vibrating glass. The channel is two mirrored halves, whose backs are capped with hydrogen and face each other across a gap.", "check_against_measurements": {"summary": "Barriers for holes were compared with 18 photoemission values from three groups, mostly of simple oxides on GaN. A change of insulator within one group's values was 0.63 eV off, against 1.03 eV for predicting no change, but among the metal oxides alone it was hardly better than predicting no change. Barriers for electrons failed the same check (1.6 eV off, no better than no change), and oxynitrides, the interface's own dipole and the other properties are unchecked.", "properties": {"barrier for holes": {"bar": "missed, with an error in a change of 0.63 eV, where 0.5 was allowed and predicting no change gives 1.03", "least_change_taken_as_resolved": "0.65 eV"}}, "failed": {"barrier for electrons": "an error in a change of 1.63 eV, against a bar of 0.50 and 1.60 for predicting no change"}}, "known_limit": "Against 12 measured cases on GaN and SiC, ten of this method's conduction edges were within about 0.8 eV, as often high as low. MgO's was about 3 eV too low, and that of an oxide of Al and Ti 1.5 eV too high. So a change in the barrier for electrons between insulators was no better than predicting none.", "caveats": ["By our own rule, a cell is partly crystallised if its cations' strongest Bragg peak is over half a perfect crystal's. Glassy ones have 0.15 to 0.4 of it, and some lie between.", "The hybrid's gaps of these glasses can miss those of real films by about 2 eV either way. Silica's is 9.9 eV against a measured 8.9 (Afanas'ev and Stesmans, 2000), and MgO's barriers on GaN are 2.3 eV for holes and 0.1 for electrons, against a measured 1.2 and 2.8 (Supardan and colleagues, 2019)."], "quench_ps": 13.8, "partly_crystallised": false, "strongest_bragg_peak_of_the_cations": 0.312, "barriers_ev": {"electrons": 0.195, "holes": 2.288}, "r2scan_gap_at_one_k_point_ev": 2.554, "largest_force_left_ev_angstrom": 0.093, "structure_from_learned_potential": {"lattice_angstrom": [[9.228, 5.328, 0.0], [-9.228, 5.328, 0.0], [0.0, 0.0, 44.926]], "sites_fractional": [["Si", 0.0036, 0.5061, 0.6104], ["Si", 0.167, 0.836, 0.611], ["Si", 0.9999, 0.0051, 0.6108], ["Si", 0.171, 0.3412, 0.6113], ["Si", 0.3329, 0.6704, 0.6103], ["Si", 0.3341, 0.1683, 0.6108], ["Si", 0.5012, 0.5043, 0.6087], ["Si", 0.6665, 0.837, 0.61], ["Si", 0.4998, 0.0035, 0.6112], ["Si", 0.6647, 0.3341, 0.6095], ["Si", 0.8337, 0.6737, 0.6101], ["Si", 0.8364, 0.1707, 0.6099], ["C", 0.1669, 0.6701, 0.5958], ["C", 0.3334, 0.0019, 0.5964], ["C", 0.1676, 0.1712, 0.5975], ["C", 0.3343, 0.5041, 0.596], ["C", 0.5001, 0.8371, 0.5968], ["C", 0.4998, 0.335, 0.5957], ["C", 0.6681, 0.6713, 0.5955], ["C", 0.8342, 0.0036, 0.596], ["C", 0.6681, 0.1692, 0.5964], ["C", 0.8337, 0.504, 0.5972], ["C", 0.0006, 0.8384, 0.5966], ["C", 0.0029, 0.3385, 0.5965], ["Si", 0.1666, 0.6672, 0.5541], ["Si", 0.3332, 0.0, 0.5544], ["Si", 0.1667, 0.1674, 0.5546], ["Si", 0.333, 0.5005, 0.554], ["Si", 0.4997, 0.834, 0.5544], ["Si", 0.4997, 0.3331, 0.5539], ["Si", 0.6672, 0.6677, 0.5538], ["Si", 0.8335, 0.0006, 0.5541], ["Si", 0.6667, 0.1668, 0.5542], ["Si", 0.8334, 0.5008, 0.5543], ["Si", 0.0001, 0.8344, 0.5543], ["Si", 0.0008, 0.3344, 0.5543], ["C", 0.1667, 0.5, 0.54], ["C", 0.3333, 0.8333, 0.54], ["C", 0.1667, 1.0, 0.54], ["C", 0.3333, 0.3333, 0.54], ["C", 0.5, 0.6667, 0.54], ["C", 0.5, 0.1667, 0.54], ["C", 0.6667, 0.5, 0.54], ["C", 0.8333, 0.8333, 0.54], ["C", 0.6667, 1.0, 0.54], ["C", 0.8333, 0.3333, 0.54], ["C", 0.0, 0.6667, 0.54], ["C", 0.0, 0.1667, 0.54], ["Si", 0.1667, 0.5, 0.4979], ["Si", 0.3333, 0.8333, 0.4979], ["Si", 0.1667, 1.0, 0.4979], ["Si", 0.3333, 0.3333, 0.4979], ["Si", 0.5, 0.6667, 0.4979], ["Si", 0.5, 0.1667, 0.4979], ["Si", 0.6667, 0.5, 0.4979], ["Si", 0.8333, 0.8333, 0.4979], ["Si", 0.6667, 1.0, 0.4979], ["Si", 0.8333, 0.3333, 0.4979], ["Si", 0.0, 0.6667, 0.4979], ["Si", 0.0, 0.1667, 0.4979], ["C", 0.1667, 0.6667, 0.4839], ["C", 0.3333, 0.0, 0.4839], ["C", 0.1667, 0.1667, 0.4839], ["C", 0.3333, 0.5, 0.4839], ["C", 0.5, 0.8333, 0.4839], ["C", 0.5, 0.3333, 0.4839], ["C", 0.6667, 0.6667, 0.4839], ["C", 0.8333, 0.0, 0.4839], ["C", 0.6667, 0.1667, 0.4839], ["C", 0.8333, 0.5, 0.4839], ["C", 0.0, 0.8333, 0.4839], ["C", 0.0, 0.3333, 0.4839], ["Si", 0.1667, 0.6667, 0.4418], ["Si", 0.3333, 0.0, 0.4418], ["Si", 0.1667, 0.1667, 0.4418], ["Si", 0.3333, 0.5, 0.4418], ["Si", 0.5, 0.8333, 0.4418], ["Si", 0.5, 0.3333, 0.4418], ["Si", 0.6667, 0.6667, 0.4418], ["Si", 0.8333, 0.0, 0.4418], ["Si", 0.6667, 0.1667, 0.4418], ["Si", 0.8333, 0.5, 0.4418], ["Si", 0.0, 0.8333, 0.4418], ["Si", 0.0, 0.3333, 0.4418], ["C", 1.0, 0.5, 0.428], ["C", 0.1667, 0.8333, 0.428], ["C", 0.0, 0.0, 0.428], ["C", 0.1667, 0.3333, 0.428], ["C", 0.3333, 0.6667, 0.428], ["C", 0.3333, 0.1667, 0.428], ["C", 0.5, 0.5, 0.428], ["C", 0.6667, 0.8333, 0.428], ["C", 0.5, 1.0, 0.428], ["C", 0.6667, 0.3333, 0.428], ["C", 0.8333, 0.6667, 0.428], ["C", 0.8333, 0.1667, 0.428], ["Si", 1.0, 0.5, 0.3858], ["Si", 0.1667, 0.8333, 0.3858], ["Si", 0.0, 0.0, 0.3858], ["Si", 0.1667, 0.3333, 0.3858], ["Si", 0.3333, 0.6667, 0.3858], ["Si", 0.3333, 0.1667, 0.3858], ["Si", 0.5, 0.5, 0.3858], ["Si", 0.6667, 0.8333, 0.3858], ["Si", 0.5, 1.0, 0.3858], ["Si", 0.6667, 0.3333, 0.3858], ["Si", 0.8333, 0.6667, 0.3858], ["Si", 0.8333, 0.1667, 0.3858], ["C", 0.1667, 0.6667, 0.3718], ["C", 0.3333, 0.0, 0.3718], ["C", 0.1667, 0.1667, 0.3718], ["C", 0.3333, 0.5, 0.3718], ["C", 0.5, 0.8333, 0.3718], ["C", 0.5, 0.3333, 0.3718], ["C", 0.6667, 0.6667, 0.3718], ["C", 0.8333, 0.0, 0.3718], ["C", 0.6667, 0.1667, 0.3718], ["C", 0.8333, 0.5, 0.3718], ["C", 0.0, 0.8333, 0.3718], ["C", 0.0, 0.3333, 0.3718], ["H", 0.1667, 0.6667, 0.348], ["H", 0.3333, 0.0, 0.348], ["H", 0.1667, 0.1667, 0.348], ["H", 0.3333, 0.5, 0.348], ["H", 0.5, 0.8333, 0.348], ["H", 0.5, 0.3333, 0.348], ["H", 0.6667, 0.6667, 0.348], ["H", 0.8333, 0.0, 0.348], ["H", 0.6667, 0.1667, 0.348], ["H", 0.8333, 0.5, 0.348], ["H", 0.0, 0.8333, 0.348], ["H", 0.0, 0.3333, 0.348], ["Si", 0.9966, 0.4998, 0.9993], ["Si", 0.1677, 0.84, 0.9996], ["Si", 0.9979, 0.0056, 0.9989], ["Si", 0.1723, 0.3356, 0.0004], ["Si", 0.3314, 0.6678, 0.9996], ["Si", 0.3332, 0.1689, 0.9996], ["Si", 0.5035, 0.5085, 0.0002], ["Si", 0.6665, 0.8387, 0.9993], ["Si", 0.4967, 0.0015, 0.9993], ["Si", 0.6653, 0.3347, 0.9997], ["Si", 0.8332, 0.6703, 0.9997], ["Si", 0.8313, 0.1678, 0.0014], ["C", 0.1638, 0.669, 0.0128], ["C", 0.3329, 0.0035, 0.0142], ["C", 0.1663, 0.1671, 0.0137], ["C", 0.3354, 0.5039, 0.0145], ["C", 0.4985, 0.8353, 0.0132], ["C", 0.4994, 0.3373, 0.0132], ["C", 0.6685, 0.6726, 0.0139], ["C", 0.8327, 0.0022, 0.0141], ["C", 0.6642, 0.168, 0.0141], ["C", 0.8323, 0.502, 0.0134], ["C", 0.9999, 0.8384, 0.0132], ["C", 0.0021, 0.3358, 0.0136], ["Si", 0.166, 0.6671, 0.0555], ["Si", 0.3332, 0.0006, 0.056], ["Si", 0.1664, 0.1663, 0.0559], ["Si", 0.3339, 0.5008, 0.0561], ["Si", 0.4998, 0.8336, 0.0556], ["Si", 0.4998, 0.3339, 0.0557], ["Si", 0.667, 0.6678, 0.0559], ["Si", 0.8333, 1.0, 0.0561], ["Si", 0.6658, 0.1667, 0.056], ["Si", 0.8333, 0.5003, 0.0558], ["Si", 0.0001, 0.8345, 0.0556], ["Si", 0.0006, 0.3341, 0.0559], ["C", 0.1667, 0.5, 0.0699], ["C", 0.3333, 0.8333, 0.0699], ["C", 0.1667, 1.0, 0.0699], ["C", 0.3333, 0.3333, 0.0699], ["C", 0.5, 0.6667, 0.0699], ["C", 0.5, 0.1667, 0.0699], ["C", 0.6667, 0.5, 0.0699], ["C", 0.8333, 0.8333, 0.0699], ["C", 0.6667, 1.0, 0.0699], ["C", 0.8333, 0.3333, 0.0699], ["C", 0.0, 0.6667, 0.0699], ["C", 0.0, 0.1667, 0.0699], ["Si", 0.1667, 0.5, 0.1121], ["Si", 0.3333, 0.8333, 0.1121], ["Si", 0.1667, 1.0, 0.1121], ["Si", 0.3333, 0.3333, 0.1121], ["Si", 0.5, 0.6667, 0.1121], ["Si", 0.5, 0.1667, 0.1121], ["Si", 0.6667, 0.5, 0.1121], ["Si", 0.8333, 0.8333, 0.1121], ["Si", 0.6667, 1.0, 0.1121], ["Si", 0.8333, 0.3333, 0.1121], ["Si", 0.0, 0.6667, 0.1121], ["Si", 0.0, 0.1667, 0.1121], ["C", 0.1667, 0.6667, 0.1261], ["C", 0.3333, 0.0, 0.1261], ["C", 0.1667, 0.1667, 0.1261], ["C", 0.3333, 0.5, 0.1261], ["C", 0.5, 0.8333, 0.1261], ["C", 0.5, 0.3333, 0.1261], ["C", 0.6667, 0.6667, 0.1261], ["C", 0.8333, 0.0, 0.1261], ["C", 0.6667, 0.1667, 0.1261], ["C", 0.8333, 0.5, 0.1261], ["C", 0.0, 0.8333, 0.1261], ["C", 0.0, 0.3333, 0.1261], ["Si", 0.1667, 0.6667, 0.1681], ["Si", 0.3333, 0.0, 0.1681], ["Si", 0.1667, 0.1667, 0.1681], ["Si", 0.3333, 0.5, 0.1681], ["Si", 0.5, 0.8333, 0.1681], ["Si", 0.5, 0.3333, 0.1681], ["Si", 0.6667, 0.6667, 0.1681], ["Si", 0.8333, 0.0, 0.1681], ["Si", 0.6667, 0.1667, 0.1681], ["Si", 0.8333, 0.5, 0.1681], ["Si", 0.0, 0.8333, 0.1681], ["Si", 0.0, 0.3333, 0.1681], ["C", 1.0, 0.5, 0.182], ["C", 0.1667, 0.8333, 0.182], ["C", 0.0, 0.0, 0.182], ["C", 0.1667, 0.3333, 0.182], ["C", 0.3333, 0.6667, 0.182], ["C", 0.3333, 0.1667, 0.182], ["C", 0.5, 0.5, 0.182], ["C", 0.6667, 0.8333, 0.182], ["C", 0.5, 1.0, 0.182], ["C", 0.6667, 0.3333, 0.182], ["C", 0.8333, 0.6667, 0.182], ["C", 0.8333, 0.1667, 0.182], ["Si", 1.0, 0.5, 0.2242], ["Si", 0.1667, 0.8333, 0.2242], ["Si", 0.0, 0.0, 0.2242], ["Si", 0.1667, 0.3333, 0.2242], ["Si", 0.3333, 0.6667, 0.2242], ["Si", 0.3333, 0.1667, 0.2242], ["Si", 0.5, 0.5, 0.2242], ["Si", 0.6667, 0.8333, 0.2242], ["Si", 0.5, 1.0, 0.2242], ["Si", 0.6667, 0.3333, 0.2242], ["Si", 0.8333, 0.6667, 0.2242], ["Si", 0.8333, 0.1667, 0.2242], ["C", 0.1667, 0.6667, 0.2382], ["C", 0.3333, 0.0, 0.2382], ["C", 0.1667, 0.1667, 0.2382], ["C", 0.3333, 0.5, 0.2382], ["C", 0.5, 0.8333, 0.2382], ["C", 0.5, 0.3333, 0.2382], ["C", 0.6667, 0.6667, 0.2382], ["C", 0.8333, 0.0, 0.2382], ["C", 0.6667, 0.1667, 0.2382], ["C", 0.8333, 0.5, 0.2382], ["C", 0.0, 0.8333, 0.2382], ["C", 0.0, 0.3333, 0.2382], ["H", 0.1667, 0.6667, 0.262], ["H", 0.3333, 0.0, 0.262], ["H", 0.1667, 0.1667, 0.262], ["H", 0.3333, 0.5, 0.262], ["H", 0.5, 0.8333, 0.262], ["H", 0.5, 0.3333, 0.262], ["H", 0.6667, 0.6667, 0.262], ["H", 0.8333, 0.0, 0.262], ["H", 0.6667, 0.1667, 0.262], ["H", 0.8333, 0.5, 0.262], ["H", 0.0, 0.8333, 0.262], ["H", 0.0, 0.3333, 0.262], ["O", 0.8238, 0.1621, 0.9652], ["O", 0.263, 0.132, 0.7667], ["O", 0.7142, 0.3176, 0.7934], ["O", 0.7781, 0.7469, 0.8477], ["O", 0.1232, 0.3255, 0.8667], ["Zr", 0.3657, 0.3114, 0.7365], ["O", 0.052, 0.5081, 0.7838], ["O", 0.691, 0.6704, 0.7011], ["O", 0.0096, 0.1232, 0.7568], ["O", 0.8257, 0.8541, 0.9161], ["Zr", 0.8188, 0.8563, 0.6764], ["O", 0.2467, 0.4153, 0.7544], ["Zr", 0.2848, 0.5206, 0.8728], ["O", 0.8705, 0.017, 0.7059], ["O", 0.4774, 0.9993, 0.9634], ["O", 0.3371, 0.016, 0.7105], ["O", 0.9883, 0.4822, 0.9619], ["O", 0.1853, 0.6092, 0.902], ["Zr", 0.7957, 0.5997, 0.8772], ["O", 0.3599, 0.5902, 0.7083], ["O", 0.4545, 0.5359, 0.8514], ["O", 0.144, 0.8736, 0.757], ["O", 0.9859, 0.8413, 0.7011], ["O", 0.0356, 0.9974, 0.8304], ["O", 0.6163, 0.1439, 0.852], ["Zr", 0.7854, 0.0144, 0.7519], ["O", 0.4878, 0.3356, 0.698], ["Zr", 0.4614, 0.1337, 0.6771], ["O", 0.5154, 0.5244, 0.9633], ["O", 0.6162, 0.8005, 0.7453], ["Zr", 0.5972, 0.9707, 0.88], ["O", 0.51, 0.2405, 0.7499], ["Zr", 0.4054, 0.6443, 0.7513], ["O", 0.2647, 0.6757, 0.8487], ["O", 0.8828, 0.8615, 0.7608], ["O", 0.6674, 0.8445, 0.9627], ["O", 0.9779, 0.6052, 0.8539], ["O", 0.1704, 0.8598, 0.9628], ["Zr", 0.893, 0.8138, 0.8079], ["O", 0.8485, 0.1815, 0.6465], ["O", 0.8986, 0.276, 0.822], ["O", 0.6773, 0.841, 0.6462], ["Zr", 0.3804, 0.0102, 0.7538], ["O", 0.0185, 0.3449, 0.6946], ["Sc", 0.0149, 0.6972, 0.6767], ["Zr", 0.0734, 0.995, 0.7345], ["O", 0.8318, 0.6822, 0.6476], ["O", 0.9671, 0.6862, 0.9052], ["O", 0.5008, 0.0174, 0.6474], ["O", 0.1555, 0.8253, 0.6468], ["Zr", 0.573, 0.7025, 0.8276], ["O", 0.3322, 0.4708, 0.9143], ["O", 0.9895, 0.0094, 0.6481], ["Zr", 0.9921, 0.8343, 0.9363], ["Zr", 0.0661, 0.315, 0.7775], ["Zr", 0.7209, 0.314, 0.7463], ["O", 0.9891, 0.0108, 0.9615], ["O", 0.8643, 0.2441, 0.7539], ["Zr", 0.3591, 0.0223, 0.9313], ["O", 0.0053, 0.5099, 0.6476], ["O", 0.1198, 0.6419, 0.7077], ["O", 0.4157, 0.0287, 0.8012], ["Sc", 0.0533, 0.1888, 0.6776], ["O", 0.4484, 0.2196, 0.9089], ["O", 0.6689, 0.209, 0.7028], ["O", 0.3127, 0.7785, 0.7642], ["O", 0.6029, 0.0514, 0.762], ["O", 0.5127, 0.5085, 0.6445], ["O", 0.3951, 0.9271, 0.8941], ["O", 0.6866, 0.1016, 0.9171], ["O", 0.337, 0.1726, 0.9626], ["Zr", 0.6414, 0.4974, 0.6744], ["O", 0.8292, 0.0531, 0.8767], ["Zr", 0.6137, 0.6991, 0.9279], ["O", 0.4103, 0.6603, 0.7986], ["O", 0.5436, 0.7701, 0.8942], ["Zr", 0.5564, 0.2779, 0.868], ["Zr", 0.1631, 0.7675, 0.8778], ["O", 0.7857, 0.0105, 0.7993], ["Zr", 0.9835, 0.1635, 0.8432], ["O", 0.3413, 0.1661, 0.647], ["Sc", 0.065, 0.6601, 0.7528], ["Zr", 0.8938, 0.4792, 0.8168], ["Zr", 0.8014, 0.3212, 0.9329], ["Zr", 0.167, 0.4865, 0.9382], ["O", 0.8395, 0.6795, 0.9634], ["O", 0.5426, 0.8901, 0.8332], ["O", 0.1456, 0.2469, 0.8101], ["Zr", 0.8618, 0.0712, 0.9279], ["O", 0.3784, 0.2224, 0.8436], ["O", 0.3211, 0.6626, 0.6463], ["O", 0.7516, 0.3873, 0.8965], ["O", 0.9559, 0.6777, 0.7974], ["O", 0.315, 0.651, 0.9635], ["O", 0.1943, 0.3404, 0.9642], ["Sc", 0.4105, 0.3556, 0.9352], ["Zr", 0.3364, 0.8063, 0.8127], ["O", 0.1746, 0.3517, 0.6483], ["O", 0.6222, 0.5393, 0.9058], ["Zr", 0.8387, 0.3265, 0.6751], ["O", 0.1686, 0.9392, 0.9076], ["O", 0.9798, 0.2895, 0.9209], ["Zr", 0.6673, 0.1144, 0.8073], ["O", 0.1878, 0.1842, 0.709], ["O", 0.66, 0.3303, 0.6469], ["O", 0.8267, 0.5004, 0.6897], ["O", 0.5113, 0.5136, 0.7509], ["O", 0.7012, 0.4501, 0.8435], ["Zr", 0.2057, 0.5424, 0.6803], ["O", 0.8224, 0.5386, 0.7477], ["Zr", 0.2483, 0.09, 0.8152], ["O", 0.6836, 0.6771, 0.794], ["O", 0.2121, 0.8841, 0.8367], ["O", 0.6701, 0.3334, 0.9633], ["Zr", 0.7188, 0.6605, 0.747]]}, "structure_after_r2scan": {"lattice_angstrom": [[9.228, 5.328, 0.0], [-9.228, 5.328, 0.0], [0.0, 0.0, 44.926]], "sites_fractional": [["Si", 0.0034, 0.5013, 0.6101], ["Si", 0.1662, 0.8319, 0.6109], ["Si", 0.9986, 0.0001, 0.6107], ["Si", 0.1699, 0.3358, 0.6112], ["Si", 0.3323, 0.6661, 0.6104], ["Si", 0.3338, 0.164, 0.6107], ["Si", 0.5006, 0.5001, 0.6088], ["Si", 0.6658, 0.8328, 0.6098], ["Si", 0.4994, 0.999, 0.6106], ["Si", 0.6638, 0.3293, 0.6092], ["Si", 0.8328, 0.6688, 0.6098], ["Si", 0.8353, 0.1661, 0.6095], ["C", 0.1668, 0.6666, 0.5959], ["C", 0.3328, 0.9982, 0.5963], ["C", 0.1669, 0.1668, 0.5976], ["C", 0.3338, 0.5001, 0.5962], ["C", 0.4994, 0.8329, 0.5968], ["C", 0.499, 0.3313, 0.5958], ["C", 0.6672, 0.6673, 0.5955], ["C", 0.8334, 0.9996, 0.596], ["C", 0.6674, 0.1653, 0.5961], ["C", 0.8332, 0.4998, 0.5973], ["C", 0.9999, 0.8344, 0.5966], ["C", 0.0024, 0.3343, 0.5964], ["Si", 0.1667, 0.6666, 0.5541], ["Si", 0.3331, 0.9994, 0.5543], ["Si", 0.1666, 0.1666, 0.5546], ["Si", 0.3329, 0.4998, 0.5541], ["Si", 0.4996, 0.8332, 0.5544], ["Si", 0.4996, 0.3325, 0.5539], ["Si", 0.667, 0.667, 0.5538], ["Si", 0.8334, 0.9998, 0.554], ["Si", 0.6665, 0.1661, 0.554], ["Si", 0.8333, 0.5, 0.5543], ["Si", 0.9999, 0.8337, 0.5543], ["Si", 0.0009, 0.3338, 0.5542], ["C", 0.1667, 0.5, 0.54], ["C", 0.3333, 0.8333, 0.54], ["C", 0.1667, 1.0, 0.54], ["C", 0.3333, 0.3333, 0.54], ["C", 0.5, 0.6667, 0.54], ["C", 0.5, 0.1667, 0.54], ["C", 0.6667, 0.5, 0.54], ["C", 0.8333, 0.8333, 0.54], ["C", 0.6667, 1.0, 0.54], ["C", 0.8333, 0.3333, 0.54], ["C", 0.0, 0.6667, 0.54], ["C", 0.0, 0.1667, 0.54], ["Si", 0.1667, 0.5, 0.4979], ["Si", 0.3333, 0.8333, 0.4979], ["Si", 0.1667, 1.0, 0.4979], ["Si", 0.3333, 0.3333, 0.4979], ["Si", 0.5, 0.6667, 0.4979], ["Si", 0.5, 0.1667, 0.4979], ["Si", 0.6667, 0.5, 0.4979], ["Si", 0.8333, 0.8333, 0.4979], ["Si", 0.6667, 1.0, 0.4979], ["Si", 0.8333, 0.3333, 0.4979], ["Si", 0.0, 0.6667, 0.4979], ["Si", 0.0, 0.1667, 0.4979], ["C", 0.1667, 0.6667, 0.4839], ["C", 0.3333, 0.0, 0.4839], ["C", 0.1667, 0.1667, 0.4839], ["C", 0.3333, 0.5, 0.4839], ["C", 0.5, 0.8333, 0.4839], ["C", 0.5, 0.3333, 0.4839], ["C", 0.6667, 0.6667, 0.4839], ["C", 0.8333, 0.0, 0.4839], ["C", 0.6667, 0.1667, 0.4839], ["C", 0.8333, 0.5, 0.4839], ["C", 0.0, 0.8333, 0.4839], ["C", 0.0, 0.3333, 0.4839], ["Si", 0.1667, 0.6667, 0.4418], ["Si", 0.3333, 0.0, 0.4418], ["Si", 0.1667, 0.1667, 0.4418], ["Si", 0.3333, 0.5, 0.4418], ["Si", 0.5, 0.8333, 0.4418], ["Si", 0.5, 0.3333, 0.4418], ["Si", 0.6667, 0.6667, 0.4418], ["Si", 0.8333, 0.0, 0.4418], ["Si", 0.6667, 0.1667, 0.4418], ["Si", 0.8333, 0.5, 0.4418], ["Si", 0.0, 0.8333, 0.4418], ["Si", 0.0, 0.3333, 0.4418], ["C", 1.0, 0.5, 0.428], ["C", 0.1667, 0.8333, 0.428], ["C", 0.0, 0.0, 0.428], ["C", 0.1667, 0.3333, 0.428], ["C", 0.3333, 0.6667, 0.428], ["C", 0.3333, 0.1667, 0.428], ["C", 0.5, 0.5, 0.428], ["C", 0.6667, 0.8333, 0.428], ["C", 0.5, 1.0, 0.428], ["C", 0.6667, 0.3333, 0.428], ["C", 0.8333, 0.6667, 0.428], ["C", 0.8333, 0.1667, 0.428], ["Si", 1.0, 0.5, 0.3858], ["Si", 0.1667, 0.8333, 0.3858], ["Si", 0.0, 0.0, 0.3858], ["Si", 0.1667, 0.3333, 0.3858], ["Si", 0.3333, 0.6667, 0.3858], ["Si", 0.3333, 0.1667, 0.3858], ["Si", 0.5, 0.5, 0.3858], ["Si", 0.6667, 0.8333, 0.3858], ["Si", 0.5, 1.0, 0.3858], ["Si", 0.6667, 0.3333, 0.3858], ["Si", 0.8333, 0.6667, 0.3858], ["Si", 0.8333, 0.1667, 0.3858], ["C", 0.1667, 0.6667, 0.3718], ["C", 0.3333, 0.0, 0.3718], ["C", 0.1667, 0.1667, 0.3718], ["C", 0.3333, 0.5, 0.3718], ["C", 0.5, 0.8333, 0.3718], ["C", 0.5, 0.3333, 0.3718], ["C", 0.6667, 0.6667, 0.3718], ["C", 0.8333, 0.0, 0.3718], ["C", 0.6667, 0.1667, 0.3718], ["C", 0.8333, 0.5, 0.3718], ["C", 0.0, 0.8333, 0.3718], ["C", 0.0, 0.3333, 0.3718], ["H", 0.1667, 0.6667, 0.348], ["H", 0.3333, 0.0, 0.348], ["H", 0.1667, 0.1667, 0.348], ["H", 0.3333, 0.5, 0.348], ["H", 0.5, 0.8333, 0.348], ["H", 0.5, 0.3333, 0.348], ["H", 0.6667, 0.6667, 0.348], ["H", 0.8333, 0.0, 0.348], ["H", 0.6667, 0.1667, 0.348], ["H", 0.8333, 0.5, 0.348], ["H", 0.0, 0.8333, 0.348], ["H", 0.0, 0.3333, 0.348], ["Si", 0.9966, 0.4957, 0.9991], ["Si", 0.1682, 0.8365, 0.9999], ["Si", 0.999, 0.0023, 0.999], ["Si", 0.1688, 0.3308, 0.0016], ["Si", 0.3307, 0.6636, 0.9996], ["Si", 0.334, 0.1666, 0.9988], ["Si", 0.502, 0.5044, 0.0004], ["Si", 0.667, 0.8362, 0.9996], ["Si", 0.497, 0.9981, 0.9995], ["Si", 0.6651, 0.3321, 0.9993], ["Si", 0.832, 0.6671, 0.9994], ["Si", 0.8313, 0.1647, 0.0017], ["C", 0.1638, 0.6659, 0.0127], ["C", 0.3332, 0.0013, 0.014], ["C", 0.167, 0.1636, 0.0138], ["C", 0.3345, 0.5004, 0.0146], ["C", 0.4983, 0.832, 0.0131], ["C", 0.4997, 0.3346, 0.013], ["C", 0.6678, 0.6695, 0.0138], ["C", 0.8335, 0.9998, 0.0142], ["C", 0.6642, 0.1658, 0.0139], ["C", 0.8323, 0.4996, 0.0129], ["C", 0.9996, 0.8346, 0.013], ["C", 0.0001, 0.3326, 0.0142], ["Si", 0.1658, 0.6663, 0.0555], ["Si", 0.3332, 0.0004, 0.0559], ["Si", 0.1667, 0.1654, 0.0559], ["Si", 0.3339, 0.5004, 0.0562], ["Si", 0.4996, 0.8328, 0.0556], ["Si", 0.4997, 0.3332, 0.0556], ["Si", 0.6669, 0.6673, 0.0559], ["Si", 0.8335, 0.9996, 0.0561], ["Si", 0.6658, 0.1664, 0.0559], ["Si", 0.8332, 0.4999, 0.0556], ["Si", 0.9999, 0.8338, 0.0556], ["Si", 1.0, 0.3335, 0.0561], ["C", 0.1667, 0.5, 0.0699], ["C", 0.3333, 0.8333, 0.0699], ["C", 0.1667, 1.0, 0.0699], ["C", 0.3333, 0.3333, 0.0699], ["C", 0.5, 0.6667, 0.0699], ["C", 0.5, 0.1667, 0.0699], ["C", 0.6667, 0.5, 0.0699], ["C", 0.8333, 0.8333, 0.0699], ["C", 0.6667, 1.0, 0.0699], ["C", 0.8333, 0.3333, 0.0699], ["C", 0.0, 0.6667, 0.0699], ["C", 0.0, 0.1667, 0.0699], ["Si", 0.1667, 0.5, 0.1121], ["Si", 0.3333, 0.8333, 0.1121], ["Si", 0.1667, 1.0, 0.1121], ["Si", 0.3333, 0.3333, 0.1121], ["Si", 0.5, 0.6667, 0.1121], ["Si", 0.5, 0.1667, 0.1121], ["Si", 0.6667, 0.5, 0.1121], ["Si", 0.8333, 0.8333, 0.1121], ["Si", 0.6667, 1.0, 0.1121], ["Si", 0.8333, 0.3333, 0.1121], ["Si", 0.0, 0.6667, 0.1121], ["Si", 0.0, 0.1667, 0.1121], ["C", 0.1667, 0.6667, 0.1261], ["C", 0.3333, 0.0, 0.1261], ["C", 0.1667, 0.1667, 0.1261], ["C", 0.3333, 0.5, 0.1261], ["C", 0.5, 0.8333, 0.1261], ["C", 0.5, 0.3333, 0.1261], ["C", 0.6667, 0.6667, 0.1261], ["C", 0.8333, 0.0, 0.1261], ["C", 0.6667, 0.1667, 0.1261], ["C", 0.8333, 0.5, 0.1261], ["C", 0.0, 0.8333, 0.1261], ["C", 0.0, 0.3333, 0.1261], ["Si", 0.1667, 0.6667, 0.1681], ["Si", 0.3333, 0.0, 0.1681], ["Si", 0.1667, 0.1667, 0.1681], ["Si", 0.3333, 0.5, 0.1681], ["Si", 0.5, 0.8333, 0.1681], ["Si", 0.5, 0.3333, 0.1681], ["Si", 0.6667, 0.6667, 0.1681], ["Si", 0.8333, 0.0, 0.1681], ["Si", 0.6667, 0.1667, 0.1681], ["Si", 0.8333, 0.5, 0.1681], ["Si", 0.0, 0.8333, 0.1681], ["Si", 0.0, 0.3333, 0.1681], ["C", 1.0, 0.5, 0.182], ["C", 0.1667, 0.8333, 0.182], ["C", 0.0, 0.0, 0.182], ["C", 0.1667, 0.3333, 0.182], ["C", 0.3333, 0.6667, 0.182], ["C", 0.3333, 0.1667, 0.182], ["C", 0.5, 0.5, 0.182], ["C", 0.6667, 0.8333, 0.182], ["C", 0.5, 1.0, 0.182], ["C", 0.6667, 0.3333, 0.182], ["C", 0.8333, 0.6667, 0.182], ["C", 0.8333, 0.1667, 0.182], ["Si", 1.0, 0.5, 0.2242], ["Si", 0.1667, 0.8333, 0.2242], ["Si", 0.0, 0.0, 0.2242], ["Si", 0.1667, 0.3333, 0.2242], ["Si", 0.3333, 0.6667, 0.2242], ["Si", 0.3333, 0.1667, 0.2242], ["Si", 0.5, 0.5, 0.2242], ["Si", 0.6667, 0.8333, 0.2242], ["Si", 0.5, 1.0, 0.2242], ["Si", 0.6667, 0.3333, 0.2242], ["Si", 0.8333, 0.6667, 0.2242], ["Si", 0.8333, 0.1667, 0.2242], ["C", 0.1667, 0.6667, 0.2382], ["C", 0.3333, 0.0, 0.2382], ["C", 0.1667, 0.1667, 0.2382], ["C", 0.3333, 0.5, 0.2382], ["C", 0.5, 0.8333, 0.2382], ["C", 0.5, 0.3333, 0.2382], ["C", 0.6667, 0.6667, 0.2382], ["C", 0.8333, 0.0, 0.2382], ["C", 0.6667, 0.1667, 0.2382], ["C", 0.8333, 0.5, 0.2382], ["C", 0.0, 0.8333, 0.2382], ["C", 0.0, 0.3333, 0.2382], ["H", 0.1667, 0.6667, 0.262], ["H", 0.3333, 0.0, 0.262], ["H", 0.1667, 0.1667, 0.262], ["H", 0.3333, 0.5, 0.262], ["H", 0.5, 0.8333, 0.262], ["H", 0.5, 0.3333, 0.262], ["H", 0.6667, 0.6667, 0.262], ["H", 0.8333, 0.0, 0.262], ["H", 0.6667, 0.1667, 0.262], ["H", 0.8333, 0.5, 0.262], ["H", 0.0, 0.8333, 0.262], ["H", 0.0, 0.3333, 0.262], ["O", 0.8228, 0.1567, 0.9654], ["O", 0.2635, 0.102, 0.7669], ["O", 0.7179, 0.291, 0.7938], ["O", 0.7758, 0.7153, 0.8478], ["O", 0.1226, 0.2866, 0.867], ["Zr", 0.3677, 0.2847, 0.7369], ["O", 0.0581, 0.4832, 0.784], ["O", 0.6914, 0.6561, 0.7009], ["O", 0.011, 0.0972, 0.7567], ["O", 0.8364, 0.8495, 0.9163], ["Zr", 0.815, 0.8426, 0.6756], ["O", 0.2504, 0.3872, 0.7552], ["Zr", 0.2778, 0.484, 0.8733], ["O", 0.867, 0.0019, 0.7056], ["O", 0.4813, 0.9938, 0.9635], ["O", 0.338, 0.0006, 0.7108], ["O", 0.9887, 0.4735, 0.9618], ["O", 0.1856, 0.5849, 0.9012], ["Zr", 0.796, 0.5709, 0.8776], ["O", 0.3546, 0.5665, 0.7086], ["O", 0.4539, 0.5076, 0.853], ["O", 0.1459, 0.8447, 0.7565], ["O", 0.9844, 0.826, 0.7008], ["O", 0.0334, 0.9637, 0.8302], ["O", 0.6187, 0.1152, 0.8511], ["Zr", 0.7879, 0.9893, 0.7514], ["O", 0.4904, 0.32, 0.6984], ["Zr", 0.4583, 0.1195, 0.6764], ["O", 0.5141, 0.518, 0.9635], ["O", 0.6185, 0.7756, 0.7457], ["Zr", 0.5994, 0.9452, 0.8806], ["O", 0.5114, 0.2133, 0.7508], ["Zr", 0.4078, 0.6164, 0.7514], ["O", 0.2593, 0.6406, 0.8481], ["O", 0.8867, 0.835, 0.7609], ["O", 0.6732, 0.8436, 0.9629], ["O", 0.9768, 0.5786, 0.8545], ["O", 0.1723, 0.8535, 0.9629], ["Zr", 0.891, 0.7815, 0.8077], ["O", 0.8455, 0.1735, 0.646], ["O", 0.9071, 0.2522, 0.8217], ["O", 0.6756, 0.8335, 0.6461], ["Zr", 0.3813, 0.9812, 0.7536], ["O", 0.0166, 0.3313, 0.6946], ["Sc", 0.0154, 0.6851, 0.6758], ["Zr", 0.078, 0.9707, 0.7346], ["O", 0.8299, 0.6738, 0.6474], ["O", 0.9674, 0.6686, 0.9055], ["O", 0.5004, 0.008, 0.647], ["O", 0.1551, 0.8206, 0.6467], ["Zr", 0.5715, 0.6707, 0.828], ["O", 0.3245, 0.4373, 0.9147], ["O", 0.9873, 0.0008, 0.6481], ["Zr", 0.998, 0.8246, 0.9358], ["Zr", 0.0683, 0.2872, 0.7781], ["Zr", 0.7216, 0.2872, 0.7463], ["O", 0.9917, 0.0031, 0.9615], ["O", 0.8661, 0.2188, 0.7547], ["Zr", 0.3614, 0.0069, 0.9309], ["O", 0.007, 0.5017, 0.6474], ["O", 0.1194, 0.6265, 0.707], ["O", 0.4175, 0.9972, 0.8009], ["Sc", 0.0543, 0.1756, 0.6783], ["O", 0.4561, 0.1999, 0.9077], ["O", 0.671, 0.196, 0.7024], ["O", 0.3166, 0.751, 0.7637], ["O", 0.606, 0.0269, 0.7612], ["O", 0.5113, 0.5005, 0.6448], ["O", 0.3963, 0.9042, 0.8948], ["O", 0.6888, 0.085, 0.9168], ["O", 0.3436, 0.1698, 0.9616], ["Zr", 0.6387, 0.4834, 0.6739], ["O", 0.8272, 0.0293, 0.8764], ["Zr", 0.632, 0.692, 0.9304], ["O", 0.4098, 0.6287, 0.7989], ["O", 0.5515, 0.7509, 0.8968], ["Zr", 0.5584, 0.2491, 0.8664], ["Zr", 0.1649, 0.7421, 0.8778], ["O", 0.7878, 0.9865, 0.7997], ["Zr", 0.9803, 0.1287, 0.8429], ["O", 0.3413, 0.159, 0.6471], ["Sc", 0.0669, 0.6318, 0.7523], ["Zr", 0.8985, 0.4509, 0.8172], ["Zr", 0.8016, 0.3066, 0.9335], ["Zr", 0.1705, 0.4725, 0.939], ["O", 0.8333, 0.6755, 0.9627], ["O", 0.5419, 0.8563, 0.8341], ["O", 0.1469, 0.2135, 0.81], ["Zr", 0.8655, 0.0607, 0.9291], ["O", 0.379, 0.1917, 0.8429], ["O", 0.3217, 0.6566, 0.6465], ["O", 0.7493, 0.365, 0.8961], ["O", 0.9549, 0.6462, 0.7972], ["O", 0.3131, 0.6426, 0.9635], ["O", 0.1782, 0.3273, 0.9659], ["Sc", 0.4414, 0.3517, 0.9333], ["Zr", 0.3364, 0.7735, 0.8128], ["O", 0.1725, 0.3413, 0.6484], ["O", 0.6271, 0.5221, 0.9082], ["Zr", 0.8394, 0.3168, 0.6747], ["O", 0.1707, 0.9215, 0.9068], ["O", 0.9782, 0.2776, 0.9206], ["Zr", 0.6674, 0.0866, 0.8066], ["O", 0.1879, 0.1633, 0.7094], ["O", 0.658, 0.3204, 0.6467], ["O", 0.8265, 0.4912, 0.6887], ["O", 0.5156, 0.4885, 0.7501], ["O", 0.7021, 0.423, 0.8431], ["Zr", 0.2064, 0.5291, 0.6795], ["O", 0.8246, 0.5119, 0.7471], ["Zr", 0.247, 0.0599, 0.8149], ["O", 0.6831, 0.6495, 0.7936], ["O", 0.2136, 0.8545, 0.8366], ["O", 0.668, 0.3295, 0.9625], ["Zr", 0.7221, 0.6367, 0.746]]}, "definitions": "The barrier for holes is the channel's valence edge less the insulator's, and that for electrons is the insulator's conduction edge less the channel's. By our own rule, the glass's valence edge passes over one filled level for every 20 anions, which in oxides usually puts it 0.2 to 0.7 eV under the highest, and with nitrogen can put it further. Its conduction edge passes over up to as many empty levels that are spread over fewer than ten atoms.", "run_times": ["r²SCAN and HSE06 on the channel's crystal (8 atoms): 8 s on 16 vCPUs (Intel Xeon).", "melt, quench and vibrations of the glass with PET-MAD, 6 runs (103 atoms): 1,187 to 2,094 s each on 4 vCPUs (AMD EPYC, Intel Xeon).", "r²SCAN relaxation of the glass in the DFT code, 6 runs (103 atoms): 127 to 1,680 s each on 16 vCPUs (AMD EPYC, Intel Xeon).", "levels of the glass in the DFT code, once with HSE06 and twice with dielectric-dependent PBE0, 6 runs (103 atoms): 206 to 635 s each on 16 vCPUs (AMD EPYC, Intel Xeon).", "melt and quench of the insulator on the channel with PET-MAD, 10 runs (283 atoms): 1,147 to 2,979 s each on 16 vCPUs (AMD EPYC).", "r²SCAN relaxation of the stack in the DFT code, 10 runs (379 atoms): 227 to 601 s each on 16 vCPUs (Intel Xeon)."]}